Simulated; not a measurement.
{"formula": "ZrTeS", "space_group": "Pm", "property": "electric field gradients and quadrupole couplings", "method": {"name": "r²SCAN+rVV10", "program": "dft", "known_error": "In our tests on 74 crystals, 83 quadrupole couplings of various elements lay typically 10% from the measured ones, and within 25% four times in five, though small ones can be far off."}, "notes": ["The gradients are for atoms at rest. Vzz is the tensor's principal value of largest size. A coupling is the size of eQVzz/h, for the isotope's tabulated quadrupole moment Q (Stone, IAEA, INDC(NDS)-0833, 2021). A site's number counts its element's sites in the structure's order.", "Spin–orbit coupling is left out, which can move the gradients at and beside Te. In our tests it moved some heavy elements' by next to nothing, and Bi's in Bi₂Se₃ by over half."], "caution": "The crystal's structure or ground state is in some doubt; see the notes after the results.", "values": {"sites": {"Zr1": {"Vzz_1e21_V_per_m2": 8.68, "asymmetry": 0.28, "isotope": "91Zr", "quadrupole_coupling_size_MHz": 36.9, "highest_NQR_line_MHz": 10.9}, "Zr2": {"Vzz_1e21_V_per_m2": 8.79, "asymmetry": 0.28, "isotope": "91Zr", "quadrupole_coupling_size_MHz": 37.4, "highest_NQR_line_MHz": 11.1}, "Te1": {"Vzz_1e21_V_per_m2": 29.5, "asymmetry": 0.5}, "Te2": {"Vzz_1e21_V_per_m2": -24.0, "asymmetry": 0.34}, "S1": {"Vzz_1e21_V_per_m2": -3.2, "asymmetry": 0.34, "Vzz_axis": "at 60° to its shortest bond (to Zr)", "isotope": "33S", "quadrupole_coupling_size_MHz": 5.36, "highest_NQR_line_MHz": 2.73}, "S2": {"Vzz_1e21_V_per_m2": -1.85, "asymmetry": 0.38, "Vzz_axis": "at 69° to its shortest bond (to Zr)", "isotope": "33S", "quadrupole_coupling_size_MHz": 3.11, "highest_NQR_line_MHz": 1.59}}}, "structure": {"cell": {"a": 6.621, "b": 3.428, "c": 6.828, "beta": 103.5}, "sites": [["Zr", "1a", 0, 0, 0], ["Zr", "1a", 0.4769, 0, 0.9999], ["Te", "1a", 0.6532, 0, 0.6384], ["Te", "1b", 0.1673, 0.5, 0.7103], ["S", "1b", 0.2842, 0.5, 0.1926], ["S", "1b", 0.7717, 0.5, 0.1372]], "relaxed_in": "r²SCAN+rVV10", "starting_structure": "a calculated one from the Alexandria database"}, "ground_state": {"method": "r²SCAN+rVV10", "program": "dft", "energy_above_hull_meV_per_atom": 134, "magnetic_order": "none"}, "notes_on_the_results": {"notes": ["By Löwdin's projections, S1's p orbital along the axis of Vzz holds 1.59 electrons, and the two across it 1.51 each on average; S2's p orbital along the axis of Vzz holds 1.62 electrons, and the two across it 1.52 each on average. These counts move charge from anions to cations, so they compare only between sites with like neighbours, and to about 0.03 electron. In our tests an imbalance of under 0.2 electron followed the gradient poorly.", "At Zr1, Zr2, Te1 and Te2, a coarser mesh of k-points may change the gradient by up to a quarter, or by 0.04 × 10²¹ V/m² where it is small.", "The remaining notes are on the crystal's structure and ground state.", "The crystal's relaxation began in space group P1 with 6 atoms in the primitive cell, and ended within 0.03 Å of the higher symmetry of space group Pm.", "Another structure of this formula, one built by analogy with a form of TiTeS, in space group P3m1, lies 127 meV per atom below the crystal."]}, "run_times": {"this_property": ["r²SCAN+rVV10 single point with electric field gradients, 2 runs (6 atoms): 29 s (1,248 k-points) and 66 s (2,640 k-points) on 16 vCPUs (Intel Xeon).", "r²SCAN+rVV10 single point (6 atoms, 576 k-points): 26 s on 16 vCPUs (Intel Xeon).", "Together these used 32 vCPU-minutes."]}}